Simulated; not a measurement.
{"formula": "BiMnPaO6", "space_group": "P312", "property": "orbital make-up of the electronic states", "method": {"name": "r²SCAN+U (U = 1.7 eV on Mn), with Löwdin's projections of the states", "program": "our DFT code", "known_error": "In our tests on eleven compounds of Cr to Ni, VASP's U, which acts on other orbitals than our DFT code's, gave the d states 1 to 9 points more of the valence edge, in one made the lowest empty state another band's, and moved the d states' centre up by up to 0.4 eV and the anion's p down by up to 0.6 in the five where those were compared, while another choice of orbitals often changes a share by 10 to 60% of itself."}, "notes": ["Our DFT code projects the states on free atoms' orbitals, made orthogonal by Löwdin's method, and our own script averages over energy, so counts and shares are approximate.", "A shell's centre is the mean energy of the middle 80% of its filled states, over all its element's atoms, and its marks are the means around their 10% and 90% points. Its count includes its share of the bonds, so a formally empty shell has one too.", "What a shell has below the lowest energy that is counted, as in the 2s bands of N, O and F, is left out, so its count can be short.", "Energies are from the valence-band top, and states are counted down to −12 eV, or −17 for Bi 6s. A shell may have gaps between its marks, so its centre is a mean and needn't be a level. Weight in a distant band can pull a mark far out, and the centre too.", "The U lowers the filled states of the shell that it acts on and raises the empty ones, so these figures depend on its size.", "In reality the 5f states of Pa are much changed by spin–orbit coupling and by correlation, which are left out, so their figures are only a rough guide.", "The shares of the highest filled and the lowest empty state are means over any states that are degenerate with them. Those within 0.3 eV can differ, since a flatter band nearby can outweigh that state.", "The rest of the states lies in shells that aren't named, such as most elements' outer s, or in no orbital, as between the atoms. Most metals' empty p shells aren't projected on, so their neighbours' counts and shares take in part of that weight.", "The d shell of Pa is wide enough to take in part of the neighbours' states, so its weight in the filled states can be too high.", "These states are calculated without spin–orbit coupling, which would split Bi 6p.", "The remaining notes are on the crystal's structure and ground state.", "Few compounds of Pa have been made, so a missing competing phase is likelier than usual.", "In our tests on oxides, the gap in r²SCAN with a U missed measured ones by 0.5 eV on average, and was about as often too wide as too narrow.", "r²SCAN+U can choose the wrong magnetic order, or give one to a crystal that really has none."], "values": {"filled_shells": {"Bi 6s": {"electrons_per_atom": 1.8, "centre_eV": -8.16, "lower_mark_eV": -10.7, "upper_mark_eV": -0.5}, "Bi 6p": {"electrons_per_atom": 1.2, "centre_eV": -4.74, "lower_mark_eV": -6.2, "upper_mark_eV": -2.7}, "Mn 3d": {"electrons_per_atom": 4.8, "centre_eV": -4.92, "lower_mark_eV": -6.3, "upper_mark_eV": -2.4}, "Pa 6d": {"electrons_per_atom": 1.6, "centre_eV": -4.33, "lower_mark_eV": -6.3, "upper_mark_eV": -2.1}, "Pa 5f": {"electrons_per_atom": 1.5, "centre_eV": -3.04, "lower_mark_eV": -4.9, "upper_mark_eV": -1.2}, "O 2p": {"electrons_per_atom": 4.8, "centre_eV": -3.41, "lower_mark_eV": -5.7, "upper_mark_eV": -1.5}}, "shares_within_0.3_eV_of_the_valence_band_top_percent": {"O 2p": 66, "Bi 6s": 18, "Pa 5f": 7, "Mn 3d": 5, "Pa 6d": 1, "the rest": 3}, "shares_within_0.3_eV_of_the_conduction_band_bottom_percent": {"Mn 3d": 45, "O 2p": 28, "Pa 5f": 16, "Pa 6d": 3, "Bi 6p": 1, "the rest": 7}, "shares_of_the_highest_filled_state_percent": {"O 2p": 68, "Bi 6s": 17, "Pa 5f": 8, "Mn 3d": 4, "the rest": 3}, "shares_of_the_lowest_empty_state_percent": {"Mn 3d": 49, "O 2p": 26, "Pa 5f": 12, "Pa 6d": 4, "the rest": 8}}, "structure": {"cell": {"a": 5.382, "c": 4.759}, "sites": [["Bi", "1a", 0, 0, 0], ["Mn", "1c", "1/3", "2/3", 0], ["Pa", "1f", "2/3", "1/3", 0.5], ["O", "6l", 0.0258, 0.3891, 0.2346]], "relaxed_in": "r²SCAN+U (U = 1.7 eV on Mn)", "starting_structure": "a calculated one from the Alexandria database"}, "ground_state": {"method": "r²SCAN+U", "program": "our DFT code", "energy_above_hull_meV_per_atom": 195, "magnetic_order": "antiferromagnetic"}, "run_times": {"this_property": ["Our DFT code, r²SCAN+U single point with density of states (18 atoms, 150 k-points, 972-point k-mesh for the density of states, spin-polarised): 1.8 min on 16 vCPUs (Intel Xeon)."]}}